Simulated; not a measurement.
{"formula": "Ba2Ag12Sb7", "space_group": "P-3", "property": "relaxed structure and formation energy", "method": {"name": "r²SCAN", "program": "dft", "known_error": "On compounds other than oxides and halides in our tests, it missed measured formation enthalpies by 0.06 eV per atom and volumes by 1.6% on average. Its competing phases and elements may have used any of our builds. Put on one zero, their energies agreed within 0.13 meV per atom in nine of ten, but about one magnetic run in fifty ended in another state."}, "notes": ["A learned potential took the relaxation's first steps, and DFT finished it. No distortion of lower symmetry was looked for, except any that an order of spins or orbitals brings, so the crystal may be unstable against one.", "The values with spin–orbit coupling rest on a further run, with no atom moved. All the others leave it out.", "The hull is built from a list of measured and predicted phases of these elements, in the same method. Most of those were relaxed by a learned potential and then loosely by DFT, which in a few left the potential's cell as it was.", "In our tests the cohesive energies of 22 transition metals missed by 0.4 eV per atom on average, and a compound carries its elements' errors in proportion.", "The states at the Fermi level are averaged over about 0.1 eV.", "A label such as Ag1 counts that element's sites, in the structure's order.", "The formation energy is relative to bcc Ba, fcc Ag and rhombohedral Sb.", "Our list of phases has no other structure of this formula, so none was compared."], "structure": {"cell": {"a": 10.971, "c": 4.812}, "sites": [["Ba", "2d", "1/3", "2/3", 0.2638], ["Ag", "6g", 0.0541, 0.4259, 0.6948], ["Ag", "6g", 0.1221, 0.2514, 0.3269], ["Sb", "1a", 0, 0, 0], ["Sb", "6g", 0.1051, 0.7007, 0.7991]], "relaxed_in": "r²SCAN", "before_relaxation": {"source": "a calculated one from the Alexandria database", "space_group": "P-3", "cell": {"a": 11.043, "c": 4.854}, "sites": [["Ba", "2d", "1/3", "2/3", 0.2652], ["Ag", "6g", 0.0546, 0.4291, 0.6954], ["Ag", "6g", 0.1239, 0.2532, 0.3247], ["Sb", "1a", 0, 0, 0], ["Sb", "6g", 0.1058, 0.7035, 0.8022]]}}, "values": {"formation_energy_eV_per_atom": -0.218, "energy_above_hull_meV_per_atom": 60, "cohesive_energy_eV_per_atom": 2.9, "band_gap_eV": 0.0, "states_at_fermi_level_per_eV_per_atom": 0.34, "unenhanced_sommerfeld_coefficient_mJ_per_K2_per_mol_of_atoms": 0.8, "density_g_per_cm3": 8.02, "volume_Å3_per_atom": 23.89, "magnetic_order": "none", "formation_energy_with_spin_orbit_eV_per_atom": -0.218, "band_gap_with_spin_orbit_eV": 0.0, "states_at_fermi_level_with_spin_orbit_per_eV_per_atom": 0.34, "dimensions_of_bonding": 3, "is_polar": false, "nearest_neighbours_Å": {"Ag–Sb": 2.82, "Ba–Sb": 3.51}, "neighbours": {"Ba": "6 Sb (3 at 3.51 and 3 at 3.74 Å) and 12 Ag at 3.55 to 3.97 Å [3 more Sb at 4.48 Å]", "Ag1": "4 Sb (1 at 2.82, 2 at 2.86 and 1 at 2.91 Å), 3 Ag (1 at 2.91, 1 at 2.96 and 1 at 3.08 Å) and 3 Ba (1 at 3.55, 1 at 3.85 and 1 at 3.97 Å) [2 more Ag at 3.82 to 3.86 Å]", "Ag2": "4 Sb (2 at 2.86, 1 at 2.91 and 1 at 3.13 Å), 4 Ag (3 at 2.91 and 1 at 2.96 Å) and 1 Ba at 3.96 Å [3 more Ag at 3.86 to 3.95 Å]", "Sb1": "6 Ag at 2.86 Å [octahedron]", "Sb2": "7 Ag at 2.82 to 3.13 Å and 2 Ba at 3.51 and 3.74 Å [1 more Ba at 4.48 Å]"}, "lowest_mixture_of_other_formulas": [{"formula": "BaAg2Sb2", "space_group": "C2/m", "share_of_atoms": 0.476, "formation_energy_eV_per_atom": -0.583, "structure_is_from": "our own calculations"}, {"formula": "Ag", "share_of_atoms": 0.381}, {"formula": "Sb", "share_of_atoms": 0.143}], "energy_above_that_mixture_meV_per_atom": 60}, "notes_on_the_results": {"notes": ["No lower state came from starting with parallel spins."]}, "run_times": {"relaxation_and_ground_state": ["The learned potential PET-MAD, first guess at the structure, which DFT may not use (21 atoms): 10 s on 4 vCPUs (AMD EPYC).", "r²SCAN single point (21 atoms, 24 k-points, spin-polarised): 56 s on 4 vCPUs (Intel Xeon).", "r²SCAN single point, 4 runs (21 atoms): from 6 s (81 k-points, light settings) to 19 s (81 k-points, spin-polarised, light settings) on 16 vCPUs, summing to 46 s.", "r²SCAN relaxation (21 atoms, 84 k-points, 5 steps): 13 s on 16 vCPUs (AMD EPYC).", "r²SCAN single point with band energies (21 atoms, 84 k-points, bands at 90 k-points): 47 s on 16 vCPUs (Intel Xeon).", "r²SCAN single point with density of states (21 atoms, 45 k-points, 360-point k-mesh for the density of states): 16 s on 16 vCPUs (AMD EPYC).", "r²SCAN+SOC single point with density of states (21 atoms, 45 k-points, 360-point k-mesh for the density of states): 53 s on 16 vCPUs (AMD EPYC).", "Together these used 51 vCPU-minutes."]}}